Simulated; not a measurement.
{"fragment": "cyclo[CH(SiI3)CHCHCHCH]", "formula": "SiC5H5I3", "face": "NiSi(010)", "about": "Part of a network of reactions for the thermal atomic layer deposition of NiSi on itself. The slab was cut from the crystal at rev-vdW-DF2's lattice (a = 5.156, b = 3.364, c = 5.600 Å), and is 6.7 Å thick, with its lowest 40% of atoms held and Ni and Si outermost. In rev-vdW-DF2 its surface energy is 16% above that of the lowest face that was tried, (111), at chemical potentials midway between those of the film's equilibria with its two neighbouring solids. In rev-vdW-DF2's tests of this slab with Cl, CO and an adatom, a finer k-mesh than the energies' moved an energy of adsorption by up to 0.01 eV (0.9%), a wider cell (where the site was the same) by 0.05 eV (3.9%), and more held layers by 0.03 eV (2.3%), where the percentages are of those energies' mean size. Large adsorbates in the wide cell also shift the top atoms sideways, by up to 0.5 Å, which those tests don't cover. ", "method": "Plane-wave PAW DFT. rev-vdW-DF2 made the structures and vibrations, from starts that learned potentials proposed, and r²SCAN+rVV10, optB88-vdW and RPBE are single points on those structures. optB88-vdW is close kin to rev-vdW-DF2, so their agreement shows little, and RPBE has no dispersion, so it binds large fragments too weakly. A star marks what is adsorbed. Each fragment is alone in its cell on a clean face, where a film that grows is crowded and rough. Energies are electronic, with no zero-point energy unless they say so. The slab is Ni40Si40, with its lowest 32 atoms held, in a cell of 1.16 nm² by 25 Å, with a dipole correction. Its k-mesh is 2×2 shifted for structures and 3×3 shifted for energies, which are extrapolated from a Gaussian smearing of 0.2 eV. Each energy had a search for lower electronic states. rev-vdW-DF2's also tested for a magnet, and the other methods have spin only where it found one. Free molecules and solids were relaxed in rev-vdW-DF2 too, in cells and meshes of their own, and each method has one cutoff for them and the slab. Atoms count as bonded within 1.22 times the sum of their covalent radii plus 0.1 Å, and hollows of different stacking aren't told apart. Wavenumbers are with the slab held still, so by the reduced mass the stretch of a bond to one of its atoms is too low, by up to about half where that atom is much the lighter.", "search": "The learned potential PET-MAD relaxed 112 starts, which were made by bringing the free molecule down onto the face, so a form that lies behind a barrier isn't among them. It then tried 96 changes to the lowest. Another learned potential relaxed 144 more starts. DFT relaxed 5 of the proposed structures.", "known_errors": ["Against 9 binding energies of H, O and small molecules on Ru, Rh and Ir, derived from measurements, the mean absolute error was 0.33 eV (29% of the mean size) in rev-vdW-DF2, 0.49 (43%) in r²SCAN+rVV10, 0.33 (29%) in optB88-vdW and 0.29 (25%) in RPBE. In rev-vdW-DF2, all of them were too strong. RPBE's error is mostly that of NH₃ and two alkanes, which it binds too weakly or not at all. In rev-vdW-DF2, 7 differences between them of over 0.2 eV (0.61 on average) were 25% off, and 100% had the right sign. So rev-vdW-DF2 missed our pass mark (0.2 eV and 25%, with differences under 50% off and 85% right in sign). Trends between faces are barely tested. No measured case had a halogen, a precursor or a large ligand, or was on Mo or a compound.", "A random 75 early fragments were searched again, about three times as hard and from another seed. In rev-vdW-DF2 that found a state over 0.1 eV lower (3% of a mean formation energy) in 6 of them, by at most 0.8 eV. The larger ones among them had had about 50 to 65 starts on PET-MAD, where later ones have 112."], "adsorption_energy_eV": {"reaction": "cyclo[CH(SiI3)CHCHCHCH](g) → cyclo[CH(SiI3)CHCHCHCH]*", "rev-vdW-DF2": -2.55, "r²SCAN+rVV10": -2.98, "optB88-vdW": -2.51, "RPBE": -0.66, "range": "2.32 eV, 107% of their mean size (0.47 eV without RPBE)", "signs": "agree"}, "formation_energy_eV": {"reaction": "3 HI(g) + SiH4(g) + 5 CH4(g) → cyclo[CH(SiI3)CHCHCHCH]* + 11 H2(g)", "rev-vdW-DF2": 1.26, "r²SCAN+rVV10": 1.51, "optB88-vdW": 1.2, "RPBE": 4.21, "range": "3.01 eV, 147% of their mean size (0.31 eV without RPBE)", "signs": "agree"}, "desorption": {"about": "Whole, by detailed balance with an ideal gas, assuming that every collision sticks with no barrier, on 15 sites a nm². It may react sooner. The adsorbate's atoms vibrate harmonically on a rigid slab, with imaginary modes and those under 50 cm⁻¹ raised to that, which understates the entropy of what is loosely bound.", "°C": [200, 300, 400], "rev-vdW-DF2_zero_point_change_on_adsorbing_eV": 0.0, "free_energy_of_adsorption_at_10_Pa_eV": {"rev-vdW-DF2": [-0.94, -0.61, -0.27], "r²SCAN+rVV10": [-1.37, -1.03, -0.7], "optB88-vdW": [-0.9, -0.56, -0.23]}, "log10_rate_constant_per_s": {"rev-vdW-DF2": [-6.5, -1.8, 1.4], "r²SCAN+rVV10": [-11.0, -5.5, -1.7], "optB88-vdW": [-6.0, -1.4, 1.8], "range": [5.0, 4.1, 3.5]}, "unbound_at_this_structure_or_too_weakly_bound_for_a_rate_in": ["RPBE"]}, "in_rev-vdW-DF2": {"bonded": "I to 1 Ni; C to 1 Ni (×2); C to 1 Si (×2)", "bonds_to_the_slab_Å": {"I1–Ni(s)": [2.72], "C7–Ni(s)": [2.23], "C9–Ni(s)": [2.18], "C11–Si(s)": [1.92], "C13–Si(s)": [1.95]}, "own_bonds_Å": {"I1–Si2": 2.55, "Si2–I3": 2.46, "Si2–I4": 2.46, "Si2–C5": 1.89, "C5–C7": 1.49, "C7–C9": 1.39, "C9–C11": 1.51, "C5–C13": 1.55, "C11–C13": 1.56}, "bader_charge_e": -1.27, "bader_charges_e": {"I1": -0.32, "Si2": 1.82, "I3": -0.44, "I4": -0.45, "C5": -0.65, "C7": -0.1, "C9": -0.12, "C11": -0.58, "C13": -0.58}, "work_function_eV": {"clean": 5.01, "with_it": 4.42}, "d_band_centre_of_the_bonded_atoms_when_clean_eV": -1.77, "largest_move_of_a_slab_atom_Å": 0.46, "wavenumbers_cm-1": "12 17 26 40 44 71 74 80 114 161 214 236 274 342 356 396 436 509 627 690 734 740 776 860 875 910 963 985 1014 1056 1070 1107 1150 1178 1224 1294 1434 2488 2917 2975 3084 3102", "poses_and_their_eV_above_it_on_the_structures_mesh": [["I to 1 Ni; C to 1 Ni (×2); C to 1 Si (×2)", 0.0], ["I to 1 Ni; C to 1 Si (×2); C to 1 Ni (×2)", 0.02], ["C to 1 Si (×2); C to 1 Ni (×2)", 0.16]], "structure_Å": "I1 0.00 0.00 2.67; Si2 -2.13 -0.98 3.67; I3 -1.68 -2.43 5.60; I4 -3.66 0.87 4.21; C5 -2.79 -1.93 2.18; H6 -2.78 -1.06 1.46; C7 -4.14 -2.55 2.25; H8 -5.00 -2.03 2.67; C9 -4.04 -3.93 2.15; H10 -4.79 -4.64 2.51; C11 -2.64 -4.37 1.75; H12 -2.21 -5.15 2.39; C13 -1.81 -3.05 1.73; H14 -0.95 -3.15 2.42; Ni(s) 0.47 -0.71 0.08; Ni(s) -4.86 -3.22 0.26; Si(s) -3.16 -4.90 -0.02; Si(s) -1.00 -2.51 0.04"}, "run_times": ["a search for a fragment's poses with the learned potential PET-MAD (94 atoms): 966 s on 16 vCPUs (AMD EPYC).", "relaxations with a learned potential, and not DFT (94 atoms): 38 s on one shared H100.", "rev-vdW-DF2 relaxation of a slab, 6 runs (80 to 94 atoms): 40 to 313 s each on 16 vCPUs (AMD EPYC, Intel Xeon).", "rev-vdW-DF2 single point on a slab, with a search for lower electronic states, 3 runs (80 to 94 atoms): 38 to 545 s each on 16 vCPUs (AMD EPYC, Intel Xeon).", "r²SCAN+rVV10 single point on a slab, with a search for lower electronic states, 2 runs (80 to 94 atoms): 210 to 477 s each on 16 vCPUs (Intel Xeon).", "optB88-vdW single point on a slab, with a search for lower electronic states, 2 runs (80 to 94 atoms): 35 to 78 s each on 16 vCPUs (AMD EPYC).", "RPBE single point on a slab, with a search for lower electronic states, 2 runs (80 to 94 atoms): 28 to 45 s each on 16 vCPUs (AMD EPYC).", "rev-vdW-DF2 force constants of an adsorbate by finite differences in the DFT code, 3 runs (94 atoms): 421 to 913 s each on 16 vCPUs (AMD EPYC, Intel Xeon)."]}